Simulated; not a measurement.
{"series": "Core levels of the products of the adsorption of HCl on bare silicides and aluminides", "what_changes": "the compound", "about": "These values are gathered from the members' own records, and the series may have further members that aren't given here. A pair of members is compared in the methods that have both. The methods disagree on it if two put it in opposite orders, each by more than any stated margin, and it's otherwise too close to tell if one is within that margin. Signs are counted likewise. A percentage is null where the mean size is within the margin. Agreement between methods doesn't show that they're right.", "quantities": [{"quantity": "Cl 2p3/2 binding energy from the Fermi level, in eV", "methods_and_checks": ["Plane-wave PAW DFT in VASP 6.6.1, as the difference of total energies with and without a core hole, corrected on a surface for the hole's periodic images. Each functional takes the same structure, which r²SCAN+rVV10 in our DFT code relaxed, mostly from a learned potential's proposal. Each element's binding energies are tied to one measured line, so the functionals' agreement on their size shows little, and it's their changes between members that test them. The runs have a frozen core, and on our test molecules r²SCAN's 2p shifts of Al, Si, P and S were on average 6 to 7% larger than all-electron PySCF's, by up to 0.6 eV, and some metals' were off by as large a share or more. A small shift whose initial- and final-state parts nearly cancel can be off by a larger one. A member with unlike atoms of an element gives the sort that its note names. Unless the quantity names an element, that atom can be of another element from one member to the next, as the one that binds comes first. Outside metals each face has its own zero, its vacuum level, so a change of binding energy between faces includes that of their potentials, and spectra wouldn't show it as it stands. Members can differ in their site and coverage, and their own records have the known errors."], "members": [{"member": "bare C54-TiSi₂(001)", "note": "2p3/2 of Cl, bonded to 2 Ti of the surface; its own record has a doubt; its sort is unchecked against measurements", "r²SCAN": 198.75, "RPBE": 198.76, "PBEsol": 198.81}, {"member": "bare NiSi(010), in the setting Pnma, whose b is the shortest axis", "note": "2p3/2 of Cl, bonded to Si of the surface; its sort is unchecked against measurements", "r²SCAN": 198.63, "RPBE": 198.64, "PBEsol": 198.65}, {"member": "bare RuAl(110)", "note": "2p3/2 of Cl, bonded to Al and 2 Ru of the surface; its sort is unchecked against measurements", "r²SCAN": 198.79, "RPBE": 198.84, "PBEsol": 198.9}], "agreement": {"margin": 0.1, "all methods": {"on_each_member's_sign": {"agree": 3, "disagree": 0}, "on_each_pair's_order": {"agree": 2, "disagree": 0, "too_close_to_tell": 1}}, "RPBE against r²SCAN": {"on_each_member's_sign": {"agree": 3, "disagree": 0}, "on_each_pair's_order": {"agree": 2, "disagree": 0, "too_close_to_tell": 1}, "mean_difference": 0.0233, "mean_absolute_difference_as_percent_of_the_mean_size": 0.0, "mean_absolute_difference_in_changes_between_members_as_percent_of_their_mean_size": 25.0}, "PBEsol against r²SCAN": {"on_each_member's_sign": {"agree": 3, "disagree": 0}, "on_each_pair's_order": {"agree": 2, "disagree": 0, "too_close_to_tell": 1}, "mean_difference": 0.0633, "mean_absolute_difference_as_percent_of_the_mean_size": 0.0, "mean_absolute_difference_in_changes_between_members_as_percent_of_their_mean_size": 56.3}}}, {"quantity": "shift from free HCl's Cl bonded to H, in eV", "methods_and_checks": ["Plane-wave PAW DFT in VASP 6.6.1, as the difference of total energies with and without a core hole, corrected on a surface for the hole's periodic images. Each functional takes the same structure, which r²SCAN+rVV10 in our DFT code relaxed, mostly from a learned potential's proposal. Each element's binding energies are tied to one measured line, so the functionals' agreement on their size shows little, and it's their changes between members that test them. The runs have a frozen core, and on our test molecules r²SCAN's 2p shifts of Al, Si, P and S were on average 6 to 7% larger than all-electron PySCF's, by up to 0.6 eV, and some metals' were off by as large a share or more. A small shift whose initial- and final-state parts nearly cancel can be off by a larger one. A member with unlike atoms of an element gives the sort that its note names. Unless the quantity names an element, that atom can be of another element from one member to the next, as the one that binds comes first. Outside metals each face has its own zero, its vacuum level, so a change of binding energy between faces includes that of their potentials, and spectra wouldn't show it as it stands. Members can differ in their site and coverage, and their own records have the known errors."], "members": [{"member": "bare C54-TiSi₂(001)", "note": "2p3/2 of Cl, bonded to 2 Ti of the surface; counted from free HCl's Cl bonded to H; its own record has a doubt; its sort is unchecked against measurements", "r²SCAN": -4.88, "RPBE": -4.97, "PBEsol": -4.74}, {"member": "bare NiSi(010), in the setting Pnma, whose b is the shortest axis", "note": "2p3/2 of Cl, bonded to Si of the surface; counted from free HCl's Cl bonded to H; its sort is unchecked against measurements", "r²SCAN": -4.04, "RPBE": -4.21, "PBEsol": -4.01}, {"member": "bare RuAl(110)", "note": "2p3/2 of Cl, bonded to Al and 2 Ru of the surface; counted from free HCl's Cl bonded to H; its sort is unchecked against measurements", "r²SCAN": -3.85, "RPBE": -3.97, "PBEsol": -3.7}], "agreement": {"margin": 0.1, "all methods": {"on_each_member's_sign": {"agree": 3, "disagree": 0}, "on_each_pair's_order": {"agree": 3, "disagree": 0}}, "RPBE against r²SCAN": {"on_each_member's_sign": {"agree": 3, "disagree": 0}, "on_each_pair's_order": {"agree": 3, "disagree": 0}, "mean_difference": -0.127, "mean_absolute_difference_as_percent_of_the_mean_size": 3.0, "mean_absolute_difference_in_changes_between_members_as_percent_of_their_mean_size": 7.8}, "PBEsol against r²SCAN": {"on_each_member's_sign": {"agree": 3, "disagree": 0}, "on_each_pair's_order": {"agree": 3, "disagree": 0}, "mean_difference": 0.107, "mean_absolute_difference_as_percent_of_the_mean_size": 2.5, "mean_absolute_difference_in_changes_between_members_as_percent_of_their_mean_size": 11.7}}}, {"quantity": "shift from the substrate's own line, of a surface atom that the species has changed, in eV", "methods_and_checks": ["Plane-wave PAW DFT in VASP 6.6.1, as the difference of total energies with and without a core hole, corrected on a surface for the hole's periodic images. Each functional takes the same structure, which r²SCAN+rVV10 in our DFT code relaxed, mostly from a learned potential's proposal. Each element's binding energies are tied to one measured line, so the functionals' agreement on their size shows little, and it's their changes between members that test them. The runs have a frozen core, and on our test molecules r²SCAN's 2p shifts of Al, Si, P and S were on average 6 to 7% larger than all-electron PySCF's, by up to 0.6 eV, and some metals' were off by as large a share or more. A small shift whose initial- and final-state parts nearly cancel can be off by a larger one. A member with unlike atoms of an element gives the sort that its note names. Unless the quantity names an element, that atom can be of another element from one member to the next, as the one that binds comes first. Outside metals each face has its own zero, its vacuum level, so a change of binding energy between faces includes that of their potentials, and spectra wouldn't show it as it stands. Members can differ in their site and coverage, and their own records have the known errors."], "members": [{"member": "bare C54-TiSi₂(001)", "note": "2p3/2 of surface Ti bonded to 5 Si, and to Cl of the species; its own record has a doubt; its sort is unchecked against measurements", "r²SCAN": 0.86, "RPBE": 0.79, "PBEsol": 0.8}, {"member": "bare NiSi(010), in the setting Pnma, whose b is the shortest axis", "note": "2p3/2 of surface Si bonded to 4 Ni and Si, and to Cl of the species; its sort is unchecked against measurements", "r²SCAN": 0.27, "RPBE": 0.22, "PBEsol": 0.23}, {"member": "bare RuAl(110)", "note": "3d5/2 of surface Ru bonded to 6 Al and 4 Ru, and to Cl of the species; its sort is unchecked against measurements", "r²SCAN": 0.0, "RPBE": -0.01, "PBEsol": 0.01}], "agreement": {"margin": 0.1, "all methods": {"on_each_member's_sign": {"agree": 2, "disagree": 0, "too_close_to_tell": 1}, "on_each_pair's_order": {"agree": 3, "disagree": 0}}, "RPBE against r²SCAN": {"on_each_member's_sign": {"agree": 2, "disagree": 0, "too_close_to_tell": 1}, "on_each_pair's_order": {"agree": 3, "disagree": 0}, "mean_difference": -0.0433, "mean_absolute_difference_as_percent_of_the_mean_size": 11.5, "mean_absolute_difference_in_changes_between_members_as_percent_of_their_mean_size": 7.0}, "PBEsol against r²SCAN": {"on_each_member's_sign": {"agree": 2, "disagree": 0, "too_close_to_tell": 1}, "on_each_pair's_order": {"agree": 3, "disagree": 0}, "mean_difference": -0.03, "mean_absolute_difference_as_percent_of_the_mean_size": 9.7, "mean_absolute_difference_in_changes_between_members_as_percent_of_their_mean_size": 8.1}}}]}